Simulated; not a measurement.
{"formula": "C14H19NO4", "space_group": "P-1", "property": "Bader charges", "method": {"name": "r²SCAN+rVV10, with Bader's analysis of the density", "program": "our DFT code", "known_error": "In our tests on over 100 crystals, our DFT code's and VASP's mean charges of an element differed by 0.01 e in the median, and by about 0.3 e at most, in perchlorates, where our DFT code's match a calculation with all the electrons."}, "notes": ["Sites are numbered by element in the order of the structure's list, and are given only where an element's atoms differ by 0.05 e or more.", "A Bader charge is not an oxidation state: in a salt it's usually smaller, and in an alloy it also counts how the atoms share the space.", "Our own script averages the atoms' charges, and gives any maximum of the density on a bond between two like atoms of a non-metal or metalloid to those atoms.", "The remaining notes are on the crystal's structure and ground state.", "In a crystal of molecules, the gap in r²SCAN+rVV10 was typically 35 to 45% narrower than by G₀W₀ in our tests."], "values": {"mean_charges_e": {"C": 0.2, "H": 0.05, "O": -0.9, "N": -0.14}, "charges_of_unlike_sites_e": {"C1": 0.54, "C2": 0.01, "C3": -0.05, "C4": -0.02, "C5": -0.03, "C6": 0.51, "C7": 0.07, "C8": 0.97, "C9": 0.47, "C10": -0.05, "C11": -0.04, "C12": 0.47, "C13": 0.01, "C14": -0.04, "H1": 0.05, "H2": 0.06, "H3": 0.08, "H4": 0.06, "H5": 0.04, "H6": 0.02, "H7": 0.03, "H8": 0.07, "H9": 0.05, "H10": 0.02, "H11": 0.04, "H12": 0.03, "H13": 0.06, "H14": 0.02, "H15": 0.03, "H16": 0.08, "H17": 0.05, "H18": 0.02, "H19": 0.07, "O1": -0.71, "O2": -0.58, "O3": -1.16, "O4": -1.14}, "mean_basin_volumes_Å3": {"C": 9.1, "H": 6.4, "O": 14.0, "N": 8.1}}, "structure": {"cell": {"a": 7.693, "b": 7.946, "c": 10.916, "alpha": 88.34, "beta": 72.6, "gamma": 84.91}, "sites": [["C", "2i", 0.0523, 0.3947, 0.2635], ["C", "2i", 0.0689, 0.6085, 0.8196], ["C", "2i", 0.1317, 0.7687, 0.2233], ["C", "2i", 0.1304, 0.9288, 0.17], ["C", "2i", 0.2288, 0.6299, 0.1502], ["C", "2i", 0.2292, 0.9547, 0.0416], ["C", "2i", 0.2388, 0.4565, 0.2118], ["C", "2i", 0.2913, 0.3133, 0.4081], ["C", "2i", 0.2981, 0.0128, 0.4137], ["C", "2i", 0.3197, 0.657, 0.0216], ["C", "2i", 0.3237, 0.8176, 0.9665], ["C", "2i", 0.3323, 0.1451, 0.87], ["C", "2i", 0.3389, 0.4578, 0.3137], ["C", "2i", 0.3645, 0.325, 0.5218], ["H", "2i", -0.0096, 0.5944, 0.9198], ["H", "2i", 0.0577, 0.0364, 0.2276], ["H", "2i", 0.059, 0.7515, 0.3241], ["H", "2i", 0.134, 0.7268, 0.8078], ["H", "2i", 0.15, 0.0123, 0.4526], ["H", "2i", 0.1784, 0.5062, 0.7945], ["H", "2i", 0.2824, 0.0789, 0.8022], ["H", "2i", 0.299, 0.5744, 0.3692], ["H", "2i", 0.3136, 0.3669, 0.1356], ["H", "2i", 0.3063, 0.2337, 0.5959], ["H", "2i", 0.3492, 0.9064, 0.3489], ["H", "2i", 0.3164, 0.2807, 0.8543], ["H", "2i", 0.3282, 0.4516, 0.5622], ["H", "2i", 0.3583, 0.9992, 0.4925], ["H", "2i", 0.3907, 0.5503, 0.9621], ["H", "2i", 0.4014, 0.8336, 0.8668], ["H", "2i", 0.4766, 0.1048, 0.8562], ["H", "2i", 0.4868, 0.45, 0.2683], ["H", "2i", 0.5129, 0.3006, 0.4892], ["O", "2i", 0.0952, 0.3267, 0.4668], ["O", "2i", 0.1637, 0.7207, 0.5716], ["O", "2i", 0.2263, 0.1167, 0.9987], ["O", "2i", 0.348, 0.1616, 0.3395], ["N", "2i", 0.0108, 0.6654, 0.6212]], "relaxed_in": "r²SCAN+rVV10", "starting_structure": "a measured one from the Crystallography Open Database"}, "ground_state": {"method": "r²SCAN+rVV10", "program": "our DFT code", "energy_above_hull_meV_per_atom": 262, "magnetic_order": "none"}, "notes_on_the_results": {"notes": ["The remaining notes are on the crystal's structure and ground state.", "Its volume ends 5% smaller than in the measured structure from which it began. The calculation leaves out thermal and zero-point expansion."]}, "run_times": {"this_property": ["Our DFT code, r²SCAN+rVV10 single point with Bader charges (76 atoms, 72 k-points): 40 s on 16 vCPUs (Intel Xeon)."]}}